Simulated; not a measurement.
{"formula": "CrMn2Ru5", "space_group": "Cm", "property": "altermagnetism and spin splitting", "method": {"name": "r²SCAN", "program": "dft", "known_error": "Its classing of a given order agreed with a second analysis for all 137 antiferromagnets in our tests, so it is as sure as the calculated order and structure."}, "notes": ["The remaining notes are on the crystal's structure and ground state.", "r²SCAN puts the magnetic metals Cr, Fe and Co too low in energy beside many of their compounds, so one that has been made can seem unstable, most of all where that element is among its competing phases.", "r²SCAN can give a metal moments that are too large, or that the real one lacks, and can choose the wrong order."], "caution": "The crystal's structure or ground state is in some doubt; see the notes after the results.", "values": {"is_altermagnet": false, "largest_spin_moment_within_a_sphere_μB": 3.36}, "structure": {"cell": {"a": 8.575, "b": 5.413, "c": 6.311, "beta": 132.83}, "sites": [["Cr", "2a", 0, 0, 0], ["Mn", "2a", 0.0832, 0, 0.6657], ["Mn", "2a", 0.5043, 0, 0.0017], ["Ru", "2a", 0.5907, 0, 0.6686], ["Ru", "4b", 0.2502, 0.249, 0.4958], ["Ru", "4b", 0.3365, 0.25, 0.1674]], "relaxed_in": "r²SCAN", "starting_structure": "a calculated one from the Alexandria database"}, "ground_state": {"method": "r²SCAN", "program": "dft", "energy_above_hull_meV_per_atom": 77, "magnetic_order": "antiferromagnetic"}, "notes_on_the_results": {"notes": ["In the calculated order, spins are opposed in all of the Cr–Mn1 pairs at 2.65 Å and in all of the Mn1–Mn2 pairs at 2.67 Å. An element's sites are numbered as they come in the structure. The real crystal's pattern can be another.", "It isn't an altermagnet, since a translation takes one spin's atoms to the other's, which makes the two spins' bands the same at every k-point. None of the orders that were searched is one.", "The remaining notes are on the crystal's structure and ground state.", "The ground state leaves out spin–orbit coupling, which is strong on Ru, and can change or remove the moments, and with them the order and any gap."]}}